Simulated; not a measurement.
{"formula": "Mg3TaPd12", "space_group": "P4/mmm", "property": "relaxed structure and formation energy", "method": {"name": "r²SCAN", "program": "dft", "known_error": "On alloys and other crystals with few anions or none in our tests, it missed measured formation enthalpies by 0.05 eV per atom and volumes by 1.5% on average. Its competing phases and elements may have used any of our builds. Put on one zero, their energies agreed within 0.13 meV per atom in nine of ten, but about one magnetic run in fifty ended in another state."}, "notes": ["A learned potential took the relaxation's first steps, and DFT finished it. No distortion of lower symmetry was looked for, except any that an order of spins or orbitals brings, so the crystal may be unstable against one.", "The values with spin–orbit coupling rest on a further run, with no atom moved. All the others leave it out.", "The hull is built from a list of measured and predicted phases of these elements, in the same method. Most of those were relaxed by a learned potential and then loosely by DFT, which in a few left the potential's cell as it was.", "In our tests the cohesive energies of 22 transition metals missed by 0.4 eV per atom on average, and a compound carries its elements' errors in proportion.", "The states at the Fermi level are averaged over about 0.1 eV.", "A label such as Mg1 counts that element's sites, in the structure's order.", "The formation energy is relative to hcp Mg, bcc Ta and fcc Pd (ferromagnetic in r²SCAN, unlike the real metal; the moments lower that metal by about 10 meV per Pd atom).", "Our list of phases has no other structure of this formula, so none was compared."], "values": {"formation_energy_eV_per_atom": -0.495, "energy_above_hull_meV_per_atom": 19, "cohesive_energy_eV_per_atom": 4.39, "band_gap_eV": 0.0, "states_at_fermi_level_per_eV_per_atom": 0.82, "unenhanced_sommerfeld_coefficient_mJ_per_K2_per_mol_of_atoms": 1.94, "density_g_per_cm3": 10.45, "volume_Å3_per_atom": 15.21, "magnetic_order": "none", "formation_energy_with_spin_orbit_eV_per_atom": -0.493, "band_gap_with_spin_orbit_eV": 0.0, "states_at_fermi_level_with_spin_orbit_per_eV_per_atom": 0.82, "dimensions_of_bonding": 3, "is_polar": false, "nearest_neighbours_Å": {"Pd–Pd": 2.74, "Ta–Pd": 2.74, "Mg–Pd": 2.76}, "neighbours": {"Mg1 and Mg2": "12 Pd at 2.76 to 2.85 Å [cuboctahedron]", "Ta": "12 Pd (8 at 2.74 and 4 at 2.78 Å) [cuboctahedron]", "Pd1, Pd3 and Pd4": "4 Mg at 2.76 to 2.78 Å and 8 Pd at 2.78 to 2.81 Å [cuboctahedron]", "Pd2": "8 Pd at 2.74 Å and 4 Ta at 2.78 Å [cuboctahedron]", "Pd5": "2 Ta at 2.74 Å, 8 Pd (2 at 2.74, 4 at 2.78 and 2 at 2.81 Å) and 2 Mg at 2.85 Å [cuboctahedron]"}, "shortest_distances_of_other_pairs_Å": {"Mg–Mg": 3.91, "Ta–Ta": 3.93, "Mg–Ta": 3.97}, "lowest_mixture_of_other_formulas": [{"formula": "MgPd3", "space_group": "I4/mmm", "share_of_atoms": 0.5, "formation_energy_eV_per_atom": -0.471, "structure_is_from": "the Materials Project"}, {"formula": "MgTaPd6", "space_group": "P4/mmm", "share_of_atoms": 0.5, "formation_energy_eV_per_atom": -0.558, "structure_is_by_analogy": true}], "energy_above_that_mixture_meV_per_atom": 19}, "structure": {"cell": {"a": 3.929, "c": 15.761}, "sites": [["Mg", "1a", 0, 0, 0], ["Mg", "2g", 0, 0, 0.2484], ["Ta", "1b", 0, 0, 0.5], ["Pd", "1c", 0.5, 0.5, 0], ["Pd", "1d", 0.5, 0.5, 0.5], ["Pd", "2h", 0.5, 0.5, 0.252], ["Pd", "4i", 0, 0.5, 0.125], ["Pd", "4i", 0, 0.5, 0.3792]], "relaxed_in": "r²SCAN", "before_relaxation": {"source": "a calculated one from the Alexandria database", "space_group": "P4/mmm", "cell": {"a": 3.975, "c": 15.822}, "sites": [["Mg", "1a", 0, 0, 0], ["Mg", "2g", 0, 0, 0.2487], ["Ta", "1b", 0, 0, 0.5], ["Pd", "1c", 0.5, 0.5, 0], ["Pd", "1d", 0.5, 0.5, 0.5], ["Pd", "2h", 0.5, 0.5, 0.2515], ["Pd", "4i", 0, 0.5, 0.1249], ["Pd", "4i", 0, 0.5, 0.3789]]}}, "notes_on_the_results": {"notes": ["No lower state came from starting with parallel or opposed spins."]}, "run_times": {"relaxation_and_ground_state": ["The learned potential PET-MAD, first guess at the structure, which DFT may not use (16 atoms): 12 s on 4 vCPUs (AMD EPYC).", "r²SCAN single point, 3 runs (16 atoms): from 9 s (196 k-points, light settings) to 19 s (32 k-points, spin-polarised) on 4 vCPUs, summing to 41 s.", "r²SCAN single point, 10 runs: from 10 s (16 atoms, 243 k-points, spin-polarised, light settings) to 35 s (32 atoms, 98 k-points, spin-polarised, light settings) on 16 vCPUs, summing to 3.6 min.", "r²SCAN relaxation (16 atoms, 196 k-points, 5 steps): 9 s on 16 vCPUs (AMD EPYC).", "r²SCAN single point with band energies (16 atoms, 196 k-points, bands at 111 k-points): 10 s on 16 vCPUs (AMD EPYC).", "r²SCAN single point with density of states (16 atoms, 98 k-points, 784-point k-mesh for the density of states): 24 s on 16 vCPUs (Intel Xeon).", "r²SCAN+SOC single point with density of states (16 atoms, 98 k-points, 784-point k-mesh for the density of states): 26 s on 16 vCPUs (AMD EPYC).", "Together these used 79 vCPU-minutes."]}}